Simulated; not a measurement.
{"formula": "K4ReO4", "space_group": "C2/m", "property": "Bader charges", "method": {"name": "r²SCAN, with Bader's analysis of the density", "program": "our DFT code", "known_error": "In our tests on over 100 crystals, our DFT code's and VASP's mean charges of an element differed by 0.01 e in the median, and by about 0.3 e at most, in perchlorates, where our DFT code's match a calculation with all the electrons."}, "notes": ["A Bader charge is not an oxidation state: in a salt it's usually smaller, and in an alloy it also counts how the atoms share the space.", "Our own script averages the atoms' charges, and gives any maximum of the density on a bond between two like atoms of a non-metal or metalloid to those atoms.", "The values leave out spin–orbit coupling.", "The remaining notes are on the crystal's structure and ground state.", "The magnetic orders were compared without spin–orbit coupling, which is strong on Re, and can change which is lowest.", "r²SCAN can choose the wrong magnetic order, or give one to a crystal that really has none."], "caution": "The crystal's structure or ground state is in some doubt; see the notes after the results.", "values": {"mean_charges_e": {"K": 0.82, "Re": 1.75, "O": -1.26}, "mean_basin_volumes_Å3": {"K": 20.5, "Re": 20.4, "O": 17.5}}, "structure": {"cell": {"a": 9.401, "b": 6.254, "c": 6.239, "beta": 106.96}, "sites": [["K", "4i", 0.1952, 0, 0.5816], ["K", "4i", 0.3802, 0, 0.1342], ["Re", "2a", 0, 0, 0], ["O", "8j", 0.1103, 0.2095, 0.1975]], "relaxed_in": "r²SCAN", "starting_structure": "a calculated one, made by putting other elements into a structure from the Materials Project or the Crystallography Open Database and relaxing it with the learned potential PET-OMat"}, "ground_state": {"method": "r²SCAN", "program": "our DFT code", "energy_above_hull_meV_per_atom": 32, "magnetic_order": "antiferromagnetic"}, "notes_on_the_results": {"notes": ["The remaining notes are on the crystal's structure and ground state.", "Without a U, the gap in r²SCAN of a compound with moments on an open d shell can be several times too narrow."]}, "run_times": {"this_property": ["Our DFT code, r²SCAN single point with Bader charges (18 atoms, 120 k-points, spin-polarised): 64 s on 16 vCPUs (Intel Xeon)."]}}